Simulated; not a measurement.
{"material": "amorphous SiO₂/largely crystalline HfO₂ with an oxide layer of 50% Ra and 50% Zr", "family": "dipole layers between amorphous silica and largely crystalline hafnia", "design": {"dopant": "Zr", "codopant": "Ra", "share": 50}, "added_cations_1e14_per_cm2": {"Ra": 3.63, "Zr": 3.63}, "method": "Learned potentials made this structure. NEP89 quenched the two films, and PET-MAD relaxed them, and then, with every mass set to 25 u, melted the middle of the stack at 5000 K, held it at 3200 K for 4.5 ps, cooled it to 1400 K in 9 ps and then to 100 K, and relaxed it. r²SCAN at 500 eV (PAW, Γ point, dipole correction) then relaxed it for up to 12 steps, towards 0.12 eV/Å. Atoms tagged 0 stayed where the potentials put them, and those tagged 2 moved as one body. The undoped stacks' and crystalline oxides' values were calculated beforehand in the DFT code, with the same PAW files. A threshold shift is the vacuum step of a blank, which is the same stack with a layer of HfO₂, less this stack's.", "check_against_measurements": "This method missed its check: for six elements, differences between mean shifts were 0.32 V off, where 0.25 was allowed and predicting no change gives 0.44. That supports a large change's direction, and not its size. The other quantities are unchecked. No measured shift was compared for Ra. No measured shift was compared for Zr.", "limits": "There is no silicon channel, gate metal or fixed charge, and the layer was put at the interface by hand. The potentials have no explicit long-range electrostatics. PET-MAD's energies favour large dipoles more than r²SCAN's do, so it probably exaggerates differences between layers. The slab's free faces can set its gap. The melt's height is fixed by an assumed volume for each oxide, which the added thickness mostly repeats.", "note": "This is one small glass. Its step scatters from glass to glass by 0.6 to 1.2 V, depending on the layer, so only the mean of many is a prediction. A state's shares are as the DFT code divides it among the atoms, and another division would give other shares.", "zero_of_the_shifts": "The blank only adds HfO₂ to HfO₂, which should shift nothing, yet its vacuum step lies 0.26 ± 0.05 V from that of the stack with no layer, for an unknown cause. So the zero of these shifts is unsure by about that much, and those from the blank were mostly more negative than the measured ones.", "threshold_shift_of_all_cells_V": {"mean": -0.737, "standard_error": 0.071, "cells": 128, "mean_from_the_stack_with_no_layer": -0.472}, "r2SCAN": {"vacuum_step_hafnia_less_silica_eV": -0.34, "slab_gap_eV": 3.449, "highest_filled_state_shares": {"Si": 0.0, "O": 0.95, "Hf": 0.05, "Zr": 0.0, "Ra": 0.0}, "lowest_empty_state_shares": {"Si": 0.02, "O": 0.41, "Hf": 0.16, "Zr": 0.39, "Ra": 0.02}, "threshold_shift_V": -1.681, "largest_force_left_eV_per_angstrom": 0.113, "dopants": {"Ra": {"effective_coordination_number": 5.7, "oxygen_bond_angstrom": 2.775, "share_of_its_oxygens_on_Si": 0.33, "share_of_its_oxygens_on_Hf": 0.71}, "Zr": {"effective_coordination_number": 4.95, "oxygen_bond_angstrom": 2.05, "share_of_its_oxygens_on_Si": 0.33, "share_of_its_oxygens_on_Hf": 0.76}}, "Si_O_Si_bridges": 42, "oxygens_on_one_Si": 11, "O_O_bonds": 0}, "structure_from_the_learned_potentials": {"cell_angstrom": [10.5, 10.5, 29.0], "elements": "Si O O Si O O Si O O O O O O O O O O O Si Si O Si O O O O Si Si O O Si O O Si Si O Si O Si Si O O O O Si Si O O O O O O O Si Si O O O Si Si Si O O Si O O O Si O O O Si O Hf Hf O Hf O O O Hf O O Hf O O O O O O Hf Hf Hf O O O O Hf O Hf Hf O O Hf Hf O O Hf O Hf Hf O Hf O Hf O Hf O O O O O Hf O O Hf O O O Hf O O O O O O O O O O O Hf O Hf O O O O Zr O Ra O O O O Zr Zr Ra Ra O O O Zr Ra", "tags": "11011001011100100110111101100100010001010000011110010010001101101000101011122212211221222112121122221112122112222112111122112212112121122122111211111111111111111111", "positions_angstrom": [[4.667, 7.947, 9.865], [3.59, 6.852, 9.397], [6.627, 9.704, 5.15], [1.38, 9.987, 11.215], [7.966, 9.106, 13.038], [6.718, 4.893, 7.344], [4.509, 2.993, 8.057], [5.874, 2.948, 8.949], [7.6, 8.615, 7.442], [1.116, 0.822, 12.212], [5.958, 4.461, 11.856], [9.023, 7.653, 9.262], [5.556, 5.339, 5.007], [1.045, 4.351, 5.668], [4.354, 9.472, 9.435], [8.348, 3.036, 8.008], [1.243, 9.675, 5.281], [7.609, 4.765, 9.895], [1.02, 6.17, 10.924], [0.204, 8.68, 6.058], [3.397, 7.622, 13.916], [0.369, 9.663, 16.267], [2.546, 0.322, 10.428], [1.027, 7.379, 9.824], [4.457, 6.346, 7.127], [10.105, 0.556, 16.368], [3.12, 7.606, 12.314], [7.862, 9.688, 6.227], [9.864, 2.401, 5.971], [0.727, 4.902, 9.993], [4.021, 10.445, 8.167], [7.293, 3.114, 5.559], [2.915, 6.08, 5.034], [0.69, 3.306, 9.642], [3.371, 5.82, 8.19], [4.822, 3.277, 6.478], [7.117, 3.914, 8.588], [0.091, 9.638, 10.282], [1.555, 5.878, 5.924], [7.385, 5.11, 11.471], [3.652, 4.265, 8.607], [3.831, 10.454, 5.047], [1.917, 5.953, 7.505], [3.85, 1.557, 8.256], [6.113, 4.17, 6.006], [2.382, 1.648, 11.394], [6.122, 7.445, 9.286], [7.378, 6.774, 11.704], [4.534, 7.923, 11.507], [1.891, 1.73, 5.9], [5.171, 9.845, 7.185], [2.076, 2.89, 10.466], [8.015, 0.734, 6.716], [0.844, 2.901, 6.404], [7.607, 8.344, 11.76], [9.223, 9.119, 5.549], [2.683, 10.059, 7.332], [0.941, 3.118, 8.018], [10.486, 8.396, 9.172], [7.515, 8.225, 8.991], [2.395, 0.167, 5.845], [2.468, 6.243, 11.723], [10.101, 8.476, 15.464], [8.362, 2.306, 6.537], [2.014, 8.788, 12.062], [4.749, 7.971, 5.128], [0.517, 7.113, 5.666], [4.431, 6.442, 5.513], [7.46, 9.195, 10.393], [0.293, 8.938, 7.665], [9.992, 2.518, 10.291], [5.069, 9.499, 5.586], [3.994, 0.348, 16.73], [3.708, 4.146, 18.688], [6.184, 2.171, 19.759], [3.685, 9.158, 22.173], [4.802, 7.41, 22.462], [6.167, 0.407, 23.935], [1.284, 5.72, 14.963], [3.683, 5.663, 22.174], [4.8, 0.409, 22.46], [10.423, 3.288, 14.05], [9.191, 5.944, 15.328], [7.466, 9.152, 23.563], [3.685, 2.161, 22.172], [2.827, 8.875, 19.247], [8.935, 5.656, 22.174], [6.211, 2.153, 21.976], [8.61, 0.403, 23.985], [3.321, 4.411, 16.698], [0.855, 5.534, 19.808], [2.217, 9.157, 23.567], [4.052, 7.393, 18.45], [3.361, 3.911, 23.986], [2.757, 5.988, 19.255], [5.255, 9.133, 18.334], [8.61, 3.901, 23.984], [4.8, 3.912, 22.46], [8.615, 7.405, 23.991], [7.462, 2.152, 23.561], [3.774, 0.211, 18.774], [0.149, 7.418, 20.253], [5.247, 5.645, 18.285], [2.214, 2.159, 23.562], [5.777, 1.072, 15.882], [0.918, 3.909, 23.936], [8.936, 9.152, 22.173], [0.896, 9.23, 19.743], [1.844, 3.589, 19.138], [10.054, 7.404, 22.465], [10.05, 3.904, 22.461], [0.965, 9.148, 21.983], [7.465, 5.653, 23.563], [7.554, 0.31, 15.83], [6.744, 9.024, 19.727], [3.366, 7.411, 23.993], [0.512, 2.151, 19.789], [7.447, 0.55, 19.716], [10.451, 5.679, 17.989], [9.705, 2.187, 18.305], [6.213, 9.151, 21.979], [6.173, 7.405, 23.936], [3.281, 5.938, 15.449], [4.901, 3.975, 20.379], [6.168, 3.907, 23.934], [2.214, 5.66, 23.566], [1.877, 0.76, 19.058], [0.961, 2.153, 21.978], [7.606, 7.189, 19.686], [10.05, 5.163, 13.72], [6.212, 5.654, 21.978], [5.804, 2.552, 14.571], [0.963, 5.653, 21.98], [10.184, 3.973, 20.394], [10.224, 0.287, 20.337], [3.36, 0.41, 23.985], [8.934, 2.152, 22.17], [4.405, 2.229, 18.575], [0.923, 7.404, 23.941], [0.919, 0.409, 23.936], [7.315, 3.888, 19.552], [6.425, 5.664, 19.958], [5.069, 7.388, 20.281], [10.05, 0.403, 22.461], [4.954, 0.436, 20.356], [5.204, 9.966, 14.69], [4.677, 7.42, 16.267], [2.348, 7.347, 16.74], [4.831, 3.414, 13.082], [0.439, 8.938, 17.756], [1.614, 2.313, 15.792], [8.005, 9.195, 18.07], [6.745, 1.89, 17.607], [8.445, 4.519, 12.529], [3.543, 2.016, 12.433], [8.41, 0.59, 17.752], [3.669, 9.083, 15.495], [8.341, 4.14, 17.229], [9.0, 1.723, 12.41], [1.808, 9.938, 15.545], [3.839, 4.76, 13.944], [10.46, 6.322, 12.124], [0.362, 6.844, 16.448], [7.34, 8.223, 15.53]]}, "structure_after_r2SCAN": {"cell_angstrom": [10.5, 10.5, 29.0], "elements": "Si O O Si O O Si O O O O O O O O O O O Si Si O Si O O O O Si Si O O Si O O Si Si O Si O Si Si O O O O Si Si O O O O O O O Si Si O O O Si Si Si O O Si O O O Si O O O Si O Hf Hf O Hf O O O Hf O O Hf O O O O O O Hf Hf Hf O O O O Hf O Hf Hf O O Hf Hf O O Hf O Hf Hf O Hf O Hf O Hf O O O O O Hf O O Hf O O O Hf O O O O O O O O O O O Hf O Hf O O O O Zr O Ra O O O O Zr Zr Ra Ra O O O Zr Ra", "tags": "11011001011100100110111101100100010001010000011110010010001101101000101011122212211221222112121122221112122112222112111122112212112121122122111211111111111111111111", "positions_angstrom": [[4.635, 7.948, 9.86], [3.55, 6.873, 9.374], [6.627, 9.704, 5.15], [1.294, 10.016, 11.117], [7.893, 9.215, 12.942], [6.718, 4.893, 7.344], [4.509, 2.993, 8.057], [5.878, 2.94, 8.94], [7.6, 8.615, 7.442], [1.057, 0.814, 12.142], [5.79, 4.621, 11.681], [8.978, 7.601, 9.224], [5.556, 5.339, 5.007], [1.045, 4.351, 5.668], [4.346, 9.487, 9.443], [8.348, 3.036, 8.008], [1.243, 9.675, 5.281], [7.6, 4.803, 9.852], [0.907, 6.152, 10.867], [0.204, 8.68, 6.058], [3.175, 7.641, 13.821], [0.113, 9.674, 16.061], [2.435, 0.356, 10.296], [0.971, 7.355, 9.763], [4.457, 6.346, 7.127], [9.812, 0.536, 16.173], [3.004, 7.598, 12.221], [7.862, 9.688, 6.227], [9.864, 2.401, 5.971], [0.614, 4.896, 9.924], [4.021, 10.445, 8.167], [7.293, 3.114, 5.559], [2.915, 6.08, 5.034], [0.607, 3.294, 9.632], [3.371, 5.82, 8.19], [4.822, 3.277, 6.478], [7.117, 3.914, 8.588], [-0.012, 9.629, 10.228], [1.555, 5.878, 5.924], [7.285, 5.155, 11.411], [3.652, 4.265, 8.607], [3.831, 10.454, 5.047], [1.917, 5.953, 7.505], [3.85, 1.557, 8.256], [6.113, 4.17, 6.006], [2.309, 1.644, 11.332], [6.073, 7.432, 9.252], [7.355, 6.823, 11.642], [4.461, 7.901, 11.489], [1.891, 1.73, 5.9], [5.171, 9.845, 7.185], [1.997, 2.93, 10.468], [8.015, 0.734, 6.716], [0.844, 2.901, 6.404], [7.606, 8.386, 11.689], [9.223, 9.119, 5.549], [2.683, 10.059, 7.332], [0.941, 3.118, 8.018], [10.424, 8.373, 9.149], [7.478, 8.192, 8.973], [2.395, 0.167, 5.845], [2.361, 6.221, 11.65], [9.888, 8.487, 15.23], [8.362, 2.306, 6.537], [1.945, 8.794, 11.9], [4.749, 7.971, 5.128], [0.517, 7.113, 5.666], [4.431, 6.442, 5.513], [7.427, 9.207, 10.31], [0.293, 8.938, 7.665], [9.926, 2.482, 10.272], [5.069, 9.499, 5.586], [3.76, 0.464, 16.528], [3.428, 4.215, 18.514], [5.924, 2.25, 19.547], [3.415, 9.216, 21.966], [4.532, 7.468, 22.255], [5.897, 0.465, 23.728], [1.086, 5.731, 14.824], [3.413, 5.721, 21.967], [4.53, 0.466, 22.253], [10.18, 3.286, 14.097], [8.963, 5.968, 15.177], [7.196, 9.21, 23.356], [3.415, 2.218, 21.965], [2.542, 8.949, 19.059], [8.665, 5.714, 21.967], [5.941, 2.21, 21.769], [8.34, 0.46, 23.778], [3.127, 4.421, 16.527], [0.553, 5.586, 19.59], [1.947, 9.215, 23.36], [3.765, 7.445, 18.279], [3.091, 3.968, 23.779], [2.468, 6.031, 19.09], [4.956, 9.192, 18.121], [8.34, 3.959, 23.777], [4.53, 3.969, 22.253], [8.345, 7.462, 23.784], [7.192, 2.21, 23.354], [3.502, 0.284, 18.566], [-0.132, 7.476, 20.054], [4.97, 5.708, 18.11], [1.944, 2.217, 23.355], [5.559, 1.116, 15.648], [0.648, 3.967, 23.729], [8.667, 9.21, 21.966], [0.616, 9.279, 19.528], [1.541, 3.634, 18.867], [9.784, 7.462, 22.258], [9.78, 3.962, 22.254], [0.696, 9.205, 21.776], [7.195, 5.711, 23.356], [7.29, 0.293, 15.66], [6.435, 9.114, 19.541], [3.096, 7.469, 23.786], [0.211, 2.212, 19.565], [7.171, 0.626, 19.521], [10.133, 5.743, 17.805], [9.453, 2.242, 18.053], [5.943, 9.208, 21.772], [5.903, 7.462, 23.729], [3.064, 5.967, 15.311], [4.639, 4.051, 20.188], [5.898, 3.965, 23.727], [1.944, 5.717, 23.359], [1.584, 0.824, 18.79], [0.691, 2.21, 21.771], [7.312, 7.285, 19.589], [9.884, 5.13, 13.651], [5.942, 5.712, 21.771], [5.744, 2.59, 14.323], [0.693, 5.711, 21.773], [9.915, 4.021, 20.194], [9.95, 0.342, 20.119], [3.091, 0.468, 23.778], [8.664, 2.209, 21.963], [4.122, 2.295, 18.429], [0.653, 7.461, 23.734], [0.649, 0.467, 23.729], [7.042, 3.948, 19.343], [6.161, 5.727, 19.766], [4.776, 7.451, 20.095], [9.781, 0.461, 22.254], [4.689, 0.464, 20.15], [4.954, 9.992, 14.504], [4.43, 7.45, 16.107], [2.107, 7.353, 16.617], [4.718, 3.499, 12.913], [0.159, 8.928, 17.547], [1.313, 2.348, 15.966], [7.724, 9.238, 17.908], [6.457, 1.931, 17.394], [8.262, 4.485, 12.486], [3.517, 1.988, 12.32], [8.137, 0.623, 17.556], [3.442, 9.139, 15.369], [8.008, 4.183, 16.952], [8.887, 1.627, 12.474], [1.571, 9.978, 15.402], [3.786, 4.841, 13.831], [10.327, 6.298, 12.038], [0.118, 6.886, 16.274], [7.108, 8.193, 15.396]]}, "run_times": ["melt and quench of 2 cells with the learned potential PET-MAD, 64 runs (164 atoms): 1,951 to 5,797 s each on 4 vCPUs (AMD EPYC, Intel Xeon).", "r²SCAN relaxation, 128 runs (164 atoms): 260 to 1,866 s each on 16 vCPUs (AMD EPYC, Intel Xeon).", "HSE06 single point, 4 runs (164 atoms): 632 to 1,075 s each on 16 vCPUs (AMD EPYC, Intel Xeon)."]}